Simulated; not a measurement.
{"molecule": "WO", "what": "The cross section and rate for the ionisation of tungsten monoxide by electrons, with its polarisability, in the gas", "formula": "OW", "about": "Each species is calculated as one molecule in vacuum, in its lowest form found. Molecules are chosen to fill series, and some have never been made.", "series": ["The ions of MO, in the gas", "The ions of WX (X doubly bound), in the gas", "The ions of WOₙ, in the gas", "The ions of WOSₙ, in the gas", "The ions of W(O)Hₙ, in the gas", "The ions of W(O)Meₙ, in the gas", "The ions of WOFₙ, in the gas", "The ions of WOClₙ, in the gas", "The ions of WOBrₙ, in the gas", "The ions of WOIₙ, in the gas", "The ions of WO(NH2)ₙ, in the gas", "The ions of WO(NMe2)ₙ, in the gas", "The ions of WO(OH)ₙ, in the gas", "The ions of WO(OMe)ₙ, in the gas"], "method": {"structure": "The lowest form found of the neutral, a triplet, from starts that the learned potential OrbMol-v2 proposed. It was relaxed in ωB97X-D3(BJ), in PySCF.", "cross_section": "The binary-encounter-Bethe (BEB) model of Kim and Rudd (Phys. Rev. A 50, 3954), a formula with no fitted constant, on the binding and kinetic energies of Hartree–Fock orbitals from PySCF 2.15.1. Those are in def2-TZVP. The level with the largest share (88%) of the orbital that ωB97X-D3(BJ)'s ion lacks is moved to ωB97M-V's vertical ionisation energy, as is any that lies above that, and the others keep Hartree–Fock's energies, which are often too deep. The rates depend strongly on those levels, so they're rougher than the peak. It's the total over all the ions that a collision gives, but leaves out excitation followed by autoionisation. Orbitals of like energies are listed together. Atoms beyond Ne have that basis uncontracted, and SBKJC core potentials, after Huo and Kim (Chem. Phys. Lett. 319, 576). Ionisation from those cores is left out.", "on_G₀W₀'s_levels": "The same sum, on ωB97X-D3(BJ)'s orbitals in that basis, with their binding energies from PySCF's G₀W₀ (density-fitted, by analytic continuation), and with no level moved. Each estimates a band of the photoelectron spectrum, without spin–orbit coupling, though beyond about 20 eV a real band often breaks up into satellites. Levels that DFT puts deeper than 40 eV only keep DFT's energies, and are marked so. A level's make-up is Löwdin's, in the free atoms' orbitals. Each spin has levels of its own, which only roughly stand for the ion's multiplets.", "dipole_and_polarisability": "ωB97M-V without its VV10 term, in PySCF, with all electrons in x2c-TZVPPall and diffuse functions. The polarisability is the electronic part alone, from the dipole in small static fields."}, "checks_against_measurements": ["On 1 measured peak cross section of a transition metal's compound, BEB on Hartree–Fock's levels is off by 0.30 Å² (2.0%), but that is too few to judge. BEB on G₀W₀'s levels is off by 9.7%.", "The rates, and the cross sections away from the peak, aren't checked.", "On 23 measured first photoelectron bands of transition metals' compounds (mostly closed shells), G₀W₀ is off by a mean of 0.25 eV (2.6%) and at most 0.7 eV, which passes the limit of 5% that was set beforehand. Their deeper levels aren't checked.", "On 16 measured polarisabilities (of hydrides, halides, three metallocenes and OsO4), ωB97M-V is off by a mean of 0.31 Å³ (3.6%), which passes the limit of 6% that was set beforehand, as do its trends. It had no case like this one, so this counts as unchecked."], "doubts": ["Some of these results are doubtful; see the notes after them."], "vertical_ionisation_energy_eV": {"ωB97M-V": 8.09, "PBE0-D3(BJ)": 7.76, "r²SCAN-D4": 7.59, "B2GP-PLYP-D3(BJ)": 7.89, "CCSD(T)": 7.95}, "Hartree–Fock_orbitals_[binding_eV,kinetic_eV,electrons]": [[7.1, 10.6, 1, "moved to the ionisation energy"], [9.5, 23.1, 1], [11.5, 46.3, 2], [14.0, 49.2, 2], [15.7, 60.8, 3], [16.0, 67.1, 1], [33.1, 81.5, 1], [34.9, 85.2, 1], [52.1, 51.2, 2], [55.3, 49.4, 1], [57.3, 49.3, 3], [93.9, 37.0, 1], [96.7, 36.2, 1], [560.5, 794.6, 2]], "BEB_cross_section_Å²": {"10 eV": 0.419, "12 eV": 0.988, "15 eV": 1.89, "20 eV": 3.36, "30 eV": 5.08, "50 eV": 6.2, "70 eV": 6.37, "100 eV": 6.15, "200 eV": 4.92, "500 eV": 2.95, "1000 eV": 1.8}, "its_peak": {"eV": 69, "Å²": 6.37}, "BEB_rate_coefficient_for_Maxwellian_electrons_m³_per_s": {"kT = 2 eV": {"value": 4.9e-16, "with_the_methods'_highest_and_lowest_ionisation_energies": [4.9e-16, 6.5e-16]}, "kT = 3 eV": {"value": 2.8e-15, "with_the_methods'_highest_and_lowest_ionisation_energies": [2.8e-15, 3.4e-15]}, "kT = 5 eV": {"value": 1.4e-14, "with_the_methods'_highest_and_lowest_ionisation_energies": [1.4e-14, 1.5e-14]}, "kT = 10 eV": {"value": 5.6e-14, "with_the_methods'_highest_and_lowest_ionisation_energies": [5.6e-14, 6e-14]}}, "on_G₀W₀'s_levels": {"G₀W₀_levels_[binding_eV,kinetic_eV,electrons,make-up]": [[7.6, 14.3, 1, "86% W 6s"], [8.9, 18.9, 1, "79% W 6s"], [9.1, 45.0, 2, "99% W 5d"], [13.8, 56.0, 4, "74% O 2p, 24% W 5d"], [14.1, 66.7, 2, "72% O 2p"], [28.8, 85.0, 2, "80% O 2s"], [48.2, 50.8, 2, "100% W 5p", "DFT's"], [50.6, 49.7, 4, "97% W 5p", "DFT's"], [85.5, 37.2, 2, "98% W 5s", "DFT's"], [524.2, 793.9, 2, "100% O 1s", "DFT's"]], "BEB_cross_section_Å²": {"8 eV": 0.0814, "10 eV": 0.737, "12 eV": 1.59, "15 eV": 2.75, "20 eV": 4.48, "30 eV": 6.36, "50 eV": 7.51, "70 eV": 7.64, "100 eV": 7.3, "200 eV": 5.75, "500 eV": 3.4, "1000 eV": 2.07}, "its_peak": {"eV": 64, "Å²": 7.66}, "BEB_rate_coefficient_for_Maxwellian_electrons_m³_per_s": {"kT = 2 eV": 8e-16, "kT = 3 eV": 4.3e-15, "kT = 5 eV": 1.9e-14, "kT = 10 eV": 7.3e-14}, "agreement": "Its first level, at 7.59 eV, is 6% below ωB97M-V's vertical ionisation energy without its spin–orbit shift. Its peak is 20% above that on Hartree–Fock's levels, and its rate at kT = 3 eV is 50% above theirs."}, "in_ωB97M-V": {"dipole_moment_D": 2.37, "mean_polarisability_Å³": 9.79}, "atoms_in_ωB97X-D3(BJ)_Å": "W 0.000 0.000 0.000; O -1.493 0.157 0.683", "notes_on_the_results": {"doubts": ["The methods disagree on the spin of WO: the singlet is lower in r²SCAN-D4, by up to 0.03 eV. The relaxed WO is taken as the triplet in every method."]}, "run_times": ["ωB97X-D3(BJ) relaxations of a neutral species, with its vibrations, and its single points in four functionals and with spin–orbit coupling, and its ions at that structure, its Hartree–Fock orbitals and its dipole in small fields, in PySCF (2 atoms): 455 s on 4 vCPUs (AMD EPYC).", "ωB97X-D3(BJ) single points of a neutral and its cation, with the neutral's Hartree–Fock orbitals and G0W0 levels, in PySCF (2 atoms): 13 s on 4 vCPUs (AMD EPYC)."]}